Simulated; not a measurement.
{"formula": "PdCuAu4", "space_group": "C2/m", "property": "Mössbauer parameters", "of": {"nucleus": "197Au"}, "method": {"name": "r²SCAN", "program": "dft", "known_error": "Those of linear gold(I) were 11 to 38% too small, and those of square-planar gold(III) up to 1.9 mm/s off, most of all where the measured one is near zero."}, "notes": ["Spin–orbit coupling is left out, which can move the gradients at and beside Au. In our tests it moved some heavy elements' by next to nothing, and Bi's in Bi₂Se₃ by over half."], "caution": "Some of these results are doubtful; see the notes after them.", "values": {"sites": {"Au1": {"isomer_shift_mm_per_s": null, "quadrupole_splitting_mm_per_s": -0.13, "Vzz_1e21_V_per_m2": -1.16, "asymmetry": 0.71, "Vzz_axis": "at 73° to its shortest bond (to Pd)"}, "Au2": {"isomer_shift_mm_per_s": null, "quadrupole_splitting_mm_per_s": -0.71, "Vzz_1e21_V_per_m2": -6.72, "asymmetry": 0.03, "Vzz_axis": "at 73° to its shortest bond (to Cu)"}}}, "structure": {"cell": {"a": 7.436, "b": 4.761, "c": 5.593, "beta": 98.81}, "sites": [["Pd", "2a", 0, 0, 0], ["Cu", "2c", 0, 0, 0.5], ["Au", "4i", 0.3291, 0, 0.836], ["Au", "4i", 0.3318, 0, 0.3424]], "relaxed_in": "r²SCAN", "starting_structure": "a calculated one from the Alexandria database"}, "ground_state": {"method": "r²SCAN", "program": "dft", "energy_above_hull_meV_per_atom": 43, "magnetic_order": "none"}, "notes_on_the_results": {"notes": ["The parameters are for atoms at rest. Velocities are for the γ ray of 77.3 keV. The splitting has the sign of eQVzz, for the ground level's tabulated quadrupole moment Q of +547 mb (Stone, IAEA, INDC(NDS)-0833, 2021). A site's number counts its element's sites in the structure's order.", "At Au1 the isomer shift comes out as +0.43 mm/s.", "At Au1, a coarser mesh of k-points changes the quadrupole splitting by 0.01 mm/s.", "At Au2 the isomer shift comes out as +0.30 mm/s.", "By Löwdin's projections in the DFT code, Au1's d orbitals hold 9.75 electrons, and dxy + dx²−y² − (dxz + dyz)/2 − dz² is 0.00, with z along the axis of Vzz; Au2's d orbitals hold 9.76 electrons, and dxy + dx²−y² − (dxz + dyz)/2 − dz² is +0.02, with z along the axis of Vzz. These counts move charge from anions to cations, so they compare only between sites with like neighbours, and to about 0.03 electron. A positive imbalance makes Vzz more positive, but uneven p orbitals, which aren't counted, often outweigh it.", "The isomer shift is against a source in Pt, from the density at the nucleus by a straight line that is fitted to the measured shifts of 12 sites. It misses those by nearly a fifth of their range, so the shift isn't given as a value."]}, "run_times": {"this_property": ["r²SCAN single point with electric field gradients (6 atoms, 4,332 k-points): 24 s on 16 vCPUs (Intel Xeon).", "r²SCAN single point with electric field gradients on a coarser k-mesh as a check (6 atoms, 2,250 k-points): 68 s on 4 vCPUs (Intel Xeon).", "r²SCAN single point (6 atoms, 972 k-points): 58 s on 4 vCPUs (AMD EPYC).", "Together these used 15 vCPU-minutes."]}}